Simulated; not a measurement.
{"formula": "Zn5Se4S", "space_group": "R3m", "property": "surface energy and band edges", "of": {"face": "(1 1 -2 0)", "termination": "Zn5Se4S, with Zn5Se4S at 1.98 Å beneath it as cut"}, "method": {"name": "r²SCAN on a slab, with HSE06 for the band edges that are marked so", "program": "dft", "known_error": "In our tests on ten faces, ionisation energies were on average 0.4 eV off in HSE06 and 0.8 in r²SCAN, and up to 1.1 and 1.7 too low (MgO), and seven faces' affinities 0.3 and 0.4 eV off on average, and up to 0.9 and 1.2; the surface energy is untested."}, "notes": ["The cut breaks 7.2 Zn–Se (2.44 Å) and 1.8 Zn–S (2.39 Å) bonds per nm², for the two new faces together.", "The slab is bare and stoichiometric. A learned potential (PET-OMat) chose its cut and starting positions, from which r²SCAN relaxed it, with its middle held. A reconstruction may have been missed.", "The remaining notes are on the crystal's structure and ground state.", "The gap in r²SCAN is typically 20 to 30% too narrow, by our tests."], "values": {"surface_energy_J_per_m2": 0.43, "ionisation_energy_eV": 5.94, "electron_affinity_eV": 4.04, "ionisation_energy_hse06_eV": 6.29, "electron_affinity_hse06_eV": 3.83, "gap_at_face_eV": 1.89, "tensile_surface_stress_averaged_over_directions_N_per_m": 0.3, "outer_atoms_move_out_from_slab_middle_A": {"Se": 0.22, "Zn": {"least": -0.64, "greatest": -0.4}, "S": -0.13}}, "structure": {"cell": {"a": 3.967, "c": 48.6}, "sites": [["Zn", "3a", 0, 0, 0], ["Zn", "3a", 0, 0, 0.1978], ["Zn", "3a", 0, 0, 0.3956], ["Zn", "3a", 0, 0, 0.5988], ["Zn", "3a", 0, 0, 0.7968], ["Se", "3a", 0, 0, 0.1474], ["Se", "3a", 0, 0, 0.5484], ["Se", "3a", 0, 0, 0.7464], ["Se", "3a", 0, 0, 0.9495], ["S", "3a", 0, 0, 0.3476]], "relaxed_in": "r²SCAN", "starting_structure": "a calculated one from the Materials Project", "slab": {"atoms": 90, "thickness_A": 17.9, "surface_cell": {"a": 6.87, "b": 16.36, "gamma": 82.0}}}, "ground_state": {"method": "r²SCAN", "program": "dft", "energy_above_hull_meV_per_atom": 8, "magnetic_order": "none"}, "run_times": {"this_property": ["The learned potential PET-OMat, first guess at the structure, which DFT may not use (10 atoms): 9 s on 4 vCPUs (AMD EPYC).", "The learned potential PET-OMat, screening and relaxations of candidate slabs, 4 runs (at most 128 atoms): from 47 s (1 face) to 4.0 min (14 faces) on 16 vCPUs, summing to 7.3 min.", "r²SCAN relaxation in a fixed cell, 4 runs (cell with vacuum): from 59 s (60 atoms, 3 k-points, 4 steps) to 2.1 min (90 atoms, 5 k-points, 4 steps) on 16 vCPUs (Intel Xeon), summing to 5.9 min.", "r²SCAN single point, 16 runs: from 38 s (60 atoms, 4 k-points, cell with vacuum) to 13 min (90 atoms, 32 k-points, cell with vacuum) on 16 vCPUs (Intel Xeon), summing to 74 min.", "r²SCAN single point, 5 runs: from 29 s (10 atoms, 78 k-points) to 1.7 min (60 atoms, 2 k-points, cell with vacuum) on 4 vCPUs (Intel Xeon), summing to 3.7 min.", "r²SCAN single point with band energies, 2 runs (90 atoms, 6 k-points, cell with vacuum): 6.7 min (bands at 17 k-points) and 7.7 min (bands at 15 k-points) on 16 vCPUs (Intel Xeon).", "r²SCAN single point with band energies (10 atoms, 49 k-points, bands at 1 k-point): 12 s on 4 vCPUs (Intel Xeon).", "HSE06 single point, 3 runs: from 25 s (10 atoms, 49 k-points) to 7.6 min (60 atoms, 4 k-points, cell with vacuum) on 16 vCPUs (Intel Xeon), summing to 11 min.", "Together these used 30 vCPU-hours.", "These runs were for 6 cuts of its faces together."]}}